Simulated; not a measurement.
{"formula": "Y4Ru2Pt", "space_group": "R-3m", "property": "Mössbauer parameters", "of": {"nucleus": "99Ru"}, "method": {"name": "r²SCAN", "program": "dft", "known_error": "In our tests its isomer shifts missed 11 measured ones by 0.06 mm/s on average, of a range of 1.9."}, "notes": ["The parameters are for atoms at rest. Velocities are for the γ ray of 89.4 keV. The coupling is eQVzz, for the excited level's tabulated quadrupole moment Q of +231 mb (Stone, IAEA, INDC(NDS)-0833, 2021).", "The isomer shift is against Ru metal, from the density at the nucleus by a straight line that is fitted to the measured shifts of 11 sites. Four of those are complex ions, which we calculated in salts of our own choice. We haven't compared this nucleus's calculated couplings with measured ones.", "Spin–orbit coupling is left out, which can move the gradients at and beside Pt. In our tests it moved some heavy elements' by next to nothing, and Bi's in Bi₂Se₃ by over half."], "values": {"sites": {"Ru": {"isomer_shift_mm_per_s": 0.15, "quadrupole_coupling_mm_per_s": -0.02, "Vzz_1e21_V_per_m2": -0.24, "asymmetry": 0, "Vzz_axis": "along c (towards a neighbouring Y)"}}}, "structure": {"cell": {"a": 4.815, "c": 23.501}, "sites": [["Y", "6c", 0, 0, 0.1271], ["Y", "6c", 0, 0, 0.3778], ["Ru", "6c", 0, 0, 0.2517], ["Pt", "3a", 0, 0, 0]], "relaxed_in": "r²SCAN", "starting_structure": "a calculated one from the Alexandria database"}, "ground_state": {"method": "r²SCAN", "program": "dft", "energy_above_hull_meV_per_atom": 67, "magnetic_order": "none"}, "notes_on_the_results": {"notes": ["By Löwdin's projections, Ru's d orbitals hold 7.67 electrons, and dxy + dx²−y² − (dxz + dyz)/2 − dz² is 0.00, with z along the axis of Vzz. These counts move charge from anions to cations, so they compare only between sites with like neighbours, and to about 0.03 electron. A positive imbalance makes Vzz more positive, but uneven p orbitals, which aren't counted, often outweigh it."]}, "run_times": {"this_property": ["r²SCAN single point with electric field gradients (7 atoms, 2,916 k-points): 9 s on 16 vCPUs (AMD EPYC).", "r²SCAN single point with electric field gradients (7 atoms, 1,323 k-points): 39 s on 4 vCPUs (Intel Xeon).", "r²SCAN single point (7 atoms, 500 k-points): 25 s on 4 vCPUs (Intel Xeon).", "Together these used 6.7 vCPU-minutes."]}}